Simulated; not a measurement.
{"series": "Interstitial B at the dislocations of Pt", "what_changes": "the dislocation", "about": "These values are gathered from the members' own records, and the series may have further members that aren't given here. A pair of members is compared in the methods that have both. The methods disagree on it if two put it in opposite orders, each by more than any stated margin, and it's otherwise too close to tell if one is within that margin. Signs are counted likewise. A percentage is null where the mean size is within the margin. Agreement between methods doesn't show that they're right.", "quantities": [{"quantity": "the binding energy at the best place found, in eV (positive for attraction)", "methods_and_checks": ["Plane-wave PAW DFT, on periodic arrays of dislocations 1 to 4 nm apart. PBEsol relaxed the structures, or RPBE those of Fe, Co and Ni, and the other methods are single points. This kind of calculation narrowly missed its check against measurements. r²SCAN gave 9 of 13 bindings within a factor of 1.5 (median error 18%), while H in Al, N in Fe, O in Ta and Ag in Al were 36 to 70% too weak. Differences between like cases had 13 of 16 signs right, but a median error of 53%, where 50% was allowed. That covers only the hosts Al, Fe, Ni, Cu, Ag, Ta and W."], "members": [{"member": "1/2⟨110⟩ edge dislocation"}, {"member": "1/2⟨110⟩ 60° dislocation", "RPBE": 0.7}]}]}